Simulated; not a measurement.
{"material": "Au(111) on Mo₂N(100) (anti-anatase structure)", "family": "metal films on conducting carbides and nitrides", "design": {"metal": "Au(111)", "substrate": "Mo2N(100)"}, "interface": "Au(111) on Mo₂N(100) (anti-anatase structure)", "metal_structure": "fcc", "model": "A clean film on a clean face, at 0 K. It is strained to a common cell with at least six of its atoms to a layer, and never to a smaller one or a multiple of that, even where the two lattices match, so it usually meets the face at many different sites. The work of adhesion is the work to part them, or twice the metal's surface energy if that is less. The contact angle follows from it by the Young–Dupré equation.", "method": "r²SCAN+rVV10 with PAW at 450 eV, in the DFT code. The learned potential PET-MAD searched for the face's reconstruction and the film's placing, and DFT relaxed the lowest that it found, with the ceramic's lower half held and the film's outer layers rigid. There is no dipole correction. Each material's crystal and surface energy, and an insulator's band edges, were calculated once beforehand, and aren't among this design's timed runs.", "check_against_measurements": {"summary": "The work of adhesion was compared with published wetting, mostly read at second hand (Samsonov 1980, Xiao 1996, Nicholas 1998, Frage 2002, and others). Nearly all is of liquid drops, whose works were divided by 0.78, the median ratio of the liquids' measured tensions to the calculated surface energies. Only six pairs on these crystals were scored, too few for a verdict. Changes between Ag, Cu, Co and Ni on TiN were 0.89 J/m² off, against 1.68 for predicting none. The one change of substrate was 2.7 J/m² off, against a single doubtful angle for Co on ZrN, so the least change is supported only for a change of metal. On TiN and TiC, Ag, Cu, Co and Sn came out 0.5 to 1.2 J/m² too high. Pairs that reacted in the laboratory or were disputed were left out, though some are allowed here, such as Co on TiC. The angle was not scored, and the height is unchecked. Those six are all on the rock salt structure. Two that were found later, Cu on Mo₂C and Ag on Ti₂SnC, were missed by 0.1 and 0.2 J/m². The second was calculated to wet fully, so its value is just twice silver's surface energy. The other structures are unchecked, as are films of Sb, Bi and compounds.", "properties": {"work of adhesion": {"bar": "missed, with an error in a change of 1.30 J/m² where at most 0.45 was allowed, on 4 independent changes where 8 were needed", "least_change_taken_as_resolved": "1.5 J/m²"}}}, "work_of_adhesion_J_per_m2": 2.45, "work_to_part_J_per_m2": 2.76, "work_to_part_before_sides_relax_J_per_m2": 3.25, "work_to_part_by_PET_MAD_J_per_m2": 1.9, "given_back_as_sides_relax_J_per_m2": {"film": 0.17, "ceramic": 0.32}, "contact_angle_degrees": 0, "metal_surface_energy_J_per_m2": 1.22, "ceramic_surface_energy_mean_of_both_faces_J_per_m2": 2.39, "first_layer_above_highest_ceramic_atom_angstrom": 2.39, "first_layer_to_nearest_ceramic_atom": {"Au–Mo": {"least_angstrom": 2.72, "mean_angstrom": 2.8, "film_atoms": 9, "film_atoms_near_the_least": 9, "near_means_within_angstrom": 0.35}, "Au–N": {"least_angstrom": 2.83, "mean_angstrom": 3.09, "film_atoms": 9, "film_atoms_near_the_least": 7, "near_means_within_angstrom": 0.35}}, "in_the_top_angstrom_of_a_cell_of_the_bare_face": "2 N and 4 Mo", "area_angstrom2": 67.1, "film_principal_strains": [0.0492, -0.0233], "angle_as_laid_between_film_shortest_in_plane_bond_and_face_shortest_repeat_degrees": 0.0, "k_mesh": [4, 3, 1], "crystals": ["Mo₂N is indexed in I41/amd, with a = 4.248 Å, c = 7.903 Å, as DFT relaxed it. It started from the Crystallography Open Database's entry 1541975, which PET-MAD relaxed first."], "structure_relaxed_by_PET_MAD": {"cell_angstrom": [[-8.495, 0.0, 0.0], [-4.248, -7.903, 0.0], [0.0, 0.0, 27.182]], "elements": ["Mo", "Mo", "Mo", "Mo", "Mo", "Mo", "Mo", "Mo", "N", "N", "N", "N", "Mo", "Mo", "Mo", "Mo", "Mo", "Mo", "Mo", "Mo", "N", "N", "N", "N", "Mo", "Mo", "Mo", "Mo", "Mo", "Mo", "Mo", "Mo", "N", "N", "N", "N", "Mo", "Mo", "Mo", "Mo", "Mo", "Mo", "Mo", "Mo", "N", "N", "N", "N", "Au", "Au", "Au", "Au", "Au", "Au", "Au", "Au", "Au", "Au", "Au", "Au", "Au", "Au", "Au", "Au", "Au", "Au", "Au", "Au", "Au", "Au", "Au", "Au", "Au", "Au", "Au", "Au", "Au", "Au", "Au", "Au", "Au", "Au", "Au", "Au"], "positions_angstrom": [[-10.618, -7.889, 5.732], [-6.37, -7.889, 5.732], [-6.371, -3.764, 5.71], [-2.123, -3.764, 5.71], [-8.495, -5.934, 5.732], [-4.248, -5.934, 5.732], [-8.494, -2.157, 5.711], [-4.247, -2.157, 5.711], [-6.372, -5.799, 5.5], [-10.62, -5.799, 5.5], [-4.247, -0.123, 5.5], [-8.495, -0.123, 5.5], [-8.496, -4.062, 7.729], [-4.248, -4.062, 7.729], [-8.496, -7.793, 7.729], [-4.248, -7.793, 7.729], [-6.372, -1.866, 7.729], [-2.124, -1.866, 7.729], [-6.372, -6.038, 7.729], [-10.619, -6.038, 7.729], [-8.496, -1.976, 7.729], [-4.248, -1.976, 7.729], [-6.372, -3.952, 7.729], [-2.124, -3.952, 7.729], [-6.38, -0.17, 9.921], [-2.115, -0.186, 9.902], [-6.371, -3.858, 9.943], [-2.12, -3.869, 9.918], [-8.504, -5.737, 9.906], [-4.234, -5.745, 9.921], [-8.492, -2.052, 9.919], [-4.248, -2.066, 9.94], [-6.374, -5.98, 9.851], [-10.617, -5.976, 9.91], [-4.248, 0.058, 9.859], [-0.007, 0.059, 9.895], [-8.522, -3.867, 11.943], [-4.227, -4.023, 11.956], [-8.44, -7.776, 11.951], [-4.324, -7.61, 12.038], [-6.392, -1.877, 11.962], [-2.11, -2.068, 11.955], [-6.416, -6.026, 11.937], [-10.544, -6.231, 12.066], [-8.509, -1.786, 11.956], [-4.239, -1.945, 11.974], [-6.386, -3.956, 11.98], [-10.614, -4.153, 11.957], [-15.0, -8.081, 14.012], [-13.754, -5.541, 14.425], [-16.56, -10.818, 14.658], [-12.232, -8.224, 14.639], [-11.027, -5.54, 14.68], [-13.746, -10.865, 14.627], [-18.001, -8.291, 14.474], [-16.796, -5.742, 14.024], [-19.442, -10.881, 14.665], [-16.569, -9.076, 16.896], [-15.19, -6.535, 16.741], [-18.008, -11.838, 16.949], [-13.771, -9.11, 16.902], [-12.37, -6.525, 16.989], [-15.166, -11.758, 17.002], [-19.4, -9.166, 16.995], [-17.982, -6.525, 16.876], [-20.838, -11.875, 16.925], [-18.007, -10.08, 19.315], [-16.591, -7.446, 19.315], [-15.175, -4.811, 19.315], [-15.175, -10.08, 19.315], [-13.76, -7.446, 19.315], [-12.344, -4.811, 19.315], [-12.344, -10.08, 19.315], [-10.928, -7.446, 19.315], [-9.512, -4.811, 19.315], [-15.175, -8.324, 21.682], [-13.76, -5.689, 21.682], [-16.591, -10.958, 21.682], [-12.344, -8.324, 21.682], [-10.928, -5.689, 21.682], [-13.76, -10.958, 21.682], [-18.007, -8.324, 21.682], [-16.591, -5.689, 21.682], [-19.423, -10.958, 21.682]]}, "structure_relaxed_by_DFT": {"cell_angstrom": [[-8.495, 0.0, 0.0], [-4.248, -7.903, 0.0], [0.0, 0.0, 27.182]], "elements": ["Mo", "Mo", "Mo", "Mo", "Mo", "Mo", "Mo", "Mo", "N", "N", "N", "N", "Mo", "Mo", "Mo", "Mo", "Mo", "Mo", "Mo", "Mo", "N", "N", "N", "N", "Mo", "Mo", "Mo", "Mo", "Mo", "Mo", "Mo", "Mo", "N", "N", "N", "N", "Mo", "Mo", "Mo", "Mo", "Mo", "Mo", "Mo", "Mo", "N", "N", "N", "N", "Au", "Au", "Au", "Au", "Au", "Au", "Au", "Au", "Au", "Au", "Au", "Au", "Au", "Au", "Au", "Au", "Au", "Au", "Au", "Au", "Au", "Au", "Au", "Au", "Au", "Au", "Au", "Au", "Au", "Au", "Au", "Au", "Au", "Au", "Au", "Au"], "positions_angstrom": [[-10.618, -7.889, 5.732], [-6.37, -7.889, 5.732], [-6.371, -3.764, 5.71], [-2.123, -3.764, 5.71], [-8.495, -5.934, 5.732], [-4.248, -5.934, 5.732], [-8.494, -2.157, 5.711], [-4.247, -2.157, 5.711], [-6.372, -5.799, 5.5], [-10.62, -5.799, 5.5], [-4.247, -0.123, 5.5], [-8.495, -0.123, 5.5], [-8.496, -4.062, 7.729], [-4.248, -4.062, 7.729], [-8.496, -7.793, 7.729], [-4.248, -7.793, 7.729], [-6.372, -1.866, 7.729], [-2.124, -1.866, 7.729], [-6.372, -6.038, 7.729], [-10.619, -6.038, 7.729], [-8.496, -1.976, 7.729], [-4.248, -1.976, 7.729], [-6.372, -3.952, 7.729], [-2.124, -3.952, 7.729], [-6.375, -0.15, 9.891], [-2.118, -0.174, 9.868], [-6.367, -3.846, 9.933], [-2.129, -3.862, 9.922], [-8.508, -5.756, 9.877], [-4.242, -5.769, 9.89], [-8.492, -2.06, 9.921], [-4.258, -2.078, 9.925], [-6.382, -5.958, 9.877], [-10.621, -5.955, 9.908], [-4.238, 0.03, 9.884], [-0.002, 0.034, 9.892], [-8.549, -3.884, 11.964], [-4.25, -4.019, 11.974], [-8.459, -7.781, 11.961], [-4.3, -7.631, 12.009], [-6.366, -1.86, 11.987], [-2.084, -2.067, 11.974], [-6.394, -6.003, 11.939], [-10.586, -6.236, 12.047], [-8.484, -1.801, 11.949], [-4.213, -1.947, 11.945], [-6.408, -3.934, 11.951], [-10.64, -4.157, 11.95], [-15.017, -8.091, 14.02], [-13.648, -5.539, 14.356], [-16.556, -10.808, 14.601], [-12.252, -8.212, 14.615], [-10.944, -5.521, 14.668], [-13.73, -10.841, 14.569], [-18.041, -8.275, 14.435], [-16.727, -5.712, 14.069], [-19.418, -10.889, 14.608], [-16.563, -9.07, 16.799], [-15.182, -6.535, 16.603], [-18.002, -11.856, 16.859], [-13.774, -9.114, 16.83], [-12.368, -6.528, 16.907], [-15.16, -11.74, 16.921], [-19.396, -9.185, 16.906], [-17.973, -6.546, 16.824], [-20.834, -11.897, 16.823], [-18.0, -10.107, 19.168], [-16.584, -7.473, 19.168], [-15.168, -4.838, 19.168], [-15.168, -10.107, 19.168], [-13.752, -7.473, 19.168], [-12.336, -4.838, 19.168], [-12.336, -10.107, 19.168], [-10.92, -7.473, 19.168], [-9.504, -4.838, 19.168], [-15.168, -8.351, 21.536], [-13.752, -5.716, 21.536], [-16.584, -10.985, 21.536], [-12.336, -8.351, 21.536], [-10.92, -5.716, 21.536], [-13.752, -10.985, 21.536], [-18.0, -8.351, 21.536], [-16.584, -5.716, 21.536], [-19.416, -10.985, 21.536]]}, "work_of_adhesion_is_capped": "The calculated work to part is larger than the metal's own work of cohesion, so the work of adhesion is the latter. The work to part is the interface's, and a margin of under about 0.1 J/m² doesn't settle which would break first.", "run_times": ["search of a film's placings with PET-MAD (84 atoms): 58 s on 16 vCPUs (AMD EPYC).", "r²SCAN+rVV10 relaxation of a slab, 5 runs (36 to 84 atoms): 47 to 376 s each on 16 vCPUs (AMD EPYC, Intel Xeon)."]}